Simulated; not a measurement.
{"step": "cyclo[C(C)CHCHCHCH]* → CHCHC(C)CHCH*", "face": "HfSi(210)", "about": "Part of a network of reactions for the thermal atomic layer deposition of HfSi on itself. The slab was cut from the crystal at rev-vdW-DF2's lattice (a = 6.878, b = 3.778, c = 5.234 Å), and is 6.0 Å thick, with its lowest 42% of atoms held and Si outermost. In rev-vdW-DF2 it had the lowest surface energy of 39 endings of 9 low-index faces that aren't polar, each in its smallest cell, at chemical potentials midway between those of the film's equilibria with its two neighbouring solids. In rev-vdW-DF2's tests of this slab with Cl, CO and an adatom, a finer k-mesh than the energies' moved an energy of adsorption by up to 0.004 eV (0.2%), a wider cell (where the site was the same) by 0.009 eV (0.5%), and more held layers by 0.07 eV (4.1%), where the percentages are of those energies' mean size.", "method": "Plane-wave PAW DFT in our DFT code. rev-vdW-DF2 made the structures and vibrations, from starts that learned potentials proposed, and r²SCAN+rVV10, optB88-vdW and RPBE are single points on those structures. optB88-vdW is close kin to rev-vdW-DF2, so their agreement shows little, and RPBE has no dispersion, so it binds large fragments too weakly. A star marks what is adsorbed. Each fragment is alone in its cell on a clean face, where a film that grows is crowded and rough. Energies are electronic, with no zero-point energy unless they say so. The slab is Hf24Si24, with its lowest 20 atoms held, in a cell of 1.07 nm² by 22.5 Å, with a dipole correction. Its k-mesh is 2×2 shifted for structures and 3×3 for energies, which are extrapolated from a Gaussian smearing of 0.2 eV. Each energy had a search for lower electronic states. rev-vdW-DF2's also tested for a magnet, and the other methods have spin only where it found one. Wavenumbers are with the slab held still, so by the reduced mass the stretch of a bond to one of its atoms is too low, by up to about half where that atom is much the lighter. Reactants and products are each at their lowest found, and apart, from runs that aren't among those timed here. Atoms count as bonded within 1.22 times the sum of their covalent radii plus 0.1 Å, and hollows of different stacking aren't told apart.", "search": "The learned potential PET-MAD began 18 scans and 40 guesses with the bonds half made, and refined the lowest, which it also tried at 24 other places. Another learned potential climbed from 32 copies of the lowest tops. DFT tried 1 of the lowest paths, and a lower one may exist. Moves between sites and conformers are taken to be faster than the step. One calculator jumped between all these structures, which is the likely cause of any warning on its trajectory's energy.", "known_errors": ["Against 15 barriers of small molecules on Ru, Rh, Ir and NiAl, derived from measurements (three are those of functionals that match molecular beams, one of them RPBE), the mean absolute error was 0.41 eV (46% of the mean size) in rev-vdW-DF2, 0.50 (55%) in r²SCAN+rVV10, 0.35 (39%) in optB88-vdW and 0.16 (18%) in RPBE. On average rev-vdW-DF2 put the 7 from the gas 0.56 eV (77%) too low, the 5 splittings on the surface 0.29 eV (31%) too low and the 3 recombinations 0.28 eV (22%) too high. In rev-vdW-DF2, 29 differences between them of over 0.2 eV (0.87 on average) were 58% off, and 86% had the right sign. So rev-vdW-DF2 missed our pass mark (0.2 eV and 25%, with differences under 50% off and 85% right in sign). RPBE met it. Trends between faces are barely tested. No measured case had a halogen, a precursor or a large ligand, or was on Mo or a silicide.", "A random 162 steps were searched again on PET-MAD alone, about three times as hard and from another seed. In rev-vdW-DF2 its top was over 0.1 eV lower (about 14% of a typical barrier) in 24, and that much higher in 11. Only 10 of the lower ones were converged saddles that lead to the products, and those were at most 0.5 eV lower.", "As a test of the program alone, VASP made r²SCAN+rVV10 single points on the same structures for 1099 steps of smaller fragments without spin. Its barriers differed from our DFT code's by a mean 0.004 eV (0.6% of their mean size), and by at most 0.03."], "outcome": "The top is a saddle that was converged on DFT's forces, with a negative curvature along its mode. DFT relaxations from its two sides gave the structures before and after it. Those could stop at 0.05 eV/Å, so either may be a shelf and no true minimum.", "top_above_the_reactants_eV": {"rev-vdW-DF2": 1.36, "r²SCAN+rVV10": 1.39, "optB88-vdW": 1.47, "RPBE": 1.65, "range": "0.29 eV, 20% of their mean size (0.11 eV without RPBE)"}, "reaction_energy_eV": {"rev-vdW-DF2": 0.5, "r²SCAN+rVV10": 0.45, "optB88-vdW": 0.57, "RPBE": 0.75, "range": "0.30 eV, 53% of their mean size (0.12 eV without RPBE)", "signs": "agree"}, "rates": {"about": "By transition-state theory, at kT/h over the highest in free energy of the top and the two sides, with no tunnelling, diffusion or count of equivalent paths. Where two fragments meet, a constant is per site, and is to be multiplied by both coverages. The adsorbate's atoms vibrate harmonically on a rigid slab, with imaginary modes and those under 50 cm⁻¹ raised to that, which understates the entropy of what is loosely bound.", "°C": [200, 300, 400], "forward": {"rev-vdW-DF2_zero_point_change_to_the_top_eV": -0.18, "rev-vdW-DF2_prefactor_over_the_top_at_300_°C_per_s": "5.3e+12", "log10_rate_constant_per_s": {"rev-vdW-DF2": [0.1, 2.4, 4.0], "r²SCAN+rVV10": [-0.3, 2.1, 3.8], "optB88-vdW": [-1.0, 1.4, 3.2], "RPBE": [-2.9, -0.1, 1.9], "range": [3.0, 2.5, 2.1], "range_without_RPBE": [1.1, 1.0, 0.8]}}, "backward": {"rev-vdW-DF2_zero_point_change_to_the_top_eV": -0.04, "rev-vdW-DF2_prefactor_over_the_top_at_300_°C_per_s": "6.5e+12", "log10_rate_constant_per_s": {"rev-vdW-DF2": [4.0, 5.6, 6.7], "r²SCAN+rVV10": [3.1, 4.8, 6.0], "optB88-vdW": [3.6, 5.3, 6.4], "RPBE": [3.6, 5.2, 6.4], "range": [0.9, 0.8, 0.7], "range_without_RPBE": [0.9, 0.8, 0.7]}}}, "in_rev-vdW-DF2": {"apart": {"cyclo[C(C)CHCHCHCH]*": "C to 2 Hf and 1 Si; C to 1 Hf (×5)", "CHCHC(C)CHCH*": "C to 2 Hf and 1 Si; C to 1 Hf; C to 2 Hf (×2); C to 1 Hf and 1 Si (×2)"}, "along_the_path": {"before": {"eV_against_the_top_on_the_structures_mesh": -0.89, "parting_C5–C7_Å": 1.48, "bonded": "C to 2 Hf and 1 Si; C to 1 Hf (×2); C to 1 Si"}, "top": {"eV_against_the_top_on_the_structures_mesh": 0.0, "parting_C5–C7_Å": 2.21, "bonded": "C to 2 Hf and 1 Si; C to 1 Hf; C to 2 Hf (×2); C to 1 Hf and 1 Si (×2)"}, "after": {"eV_against_the_top_on_the_structures_mesh": -0.44, "parting_C5–C7_Å": 2.81, "bonded": "C to 2 Hf and 1 Si; C to 1 Hf; C to 2 Hf; C to 1 Hf and 1 Si (×2)"}}, "at_the_top": {"bonds_to_the_slab_Å": {"C1–Si(s)": [1.88], "C1–Hf(s)": [2.21, 2.34], "C2–Hf(s)": [2.27], "C3–Hf(s)": [2.6, 2.61], "C5–Si(s)": [1.96], "C5–Hf(s)": [2.36], "C7–Si(s)": [2.01], "C7–Hf(s)": [2.35], "C9–Hf(s)": [2.74, 2.76]}, "own_bonds_Å": {"C1–C2": 1.44, "C2–C3": 1.47, "C3–C5": 1.46, "C2–C9": 1.44, "C7–C9": 1.44}, "bader_charge_e": -3.23, "bader_charges_e": {"C1": -1.37, "C2": -0.12, "C3": -0.28, "C5": -0.8, "C7": -0.71, "C9": -0.17}, "work_function_eV": {"clean": 4.4, "with_it": 4.12}, "d_band_centre_of_the_bonded_atoms_when_clean_eV": 1.39, "largest_move_of_a_slab_atom_Å": 0.23, "wavenumbers_cm-1": "376i 209 223 244 272 301 438 470 512 525 568 594 663 710 713 726 791 870 970 1036 1123 1132 1190 1205 1249 1319 2970 2990 2997 3017", "structure_Å": "C1 0.00 0.00 0.87; C2 -0.26 1.32 1.40; C3 0.73 2.41 1.38; H4 1.71 2.13 1.80; C5 0.28 3.79 1.47; H6 0.44 4.41 2.36; C7 -1.86 3.24 1.55; H8 -2.26 3.76 2.43; C9 -1.60 1.82 1.54; H10 -2.35 1.12 1.91; Hf(s) -0.28 1.54 -0.87; Hf(s) -0.89 -1.63 -0.33; Si(s) 1.63 -0.58 0.12; Hf(s) 1.74 4.08 -0.35; Si(s) -0.99 4.29 0.06; Hf(s) -3.23 2.97 -0.34"}}, "run_times": ["a search for a fragment's poses with the learned potential PET-MAD (58 atoms): 277 s on 16 vCPUs (AMD EPYC).", "a search for a step's saddles with the learned potential PET-MAD (58 atoms): 534 s on 16 vCPUs (Intel Xeon).", "rev-vdW-DF2 search for a saddle and its ends in our DFT code, with the learned potential PET-MAD choosing the steps (58 atoms): 450 s on 16 vCPUs (AMD EPYC).", "rev-vdW-DF2 relaxation of a slab in our DFT code (48 atoms): 69 s on 16 vCPUs (Intel Xeon).", "rev-vdW-DF2 single point on a slab in our DFT code, with a search for lower electronic states, 3 runs (48 to 58 atoms): 25 to 248 s each on 16 vCPUs (AMD EPYC, Intel Xeon).", "r²SCAN+rVV10 single point on a slab in our DFT code, with a search for lower electronic states, 2 runs (48 to 58 atoms): 90 to 94 s each on 16 vCPUs (AMD EPYC).", "optB88-vdW single point on a slab in our DFT code, with a search for lower electronic states, 2 runs (48 to 58 atoms): 50 to 67 s each on 16 vCPUs (AMD EPYC).", "RPBE single point on a slab in our DFT code, with a search for lower electronic states, 2 runs (48 to 58 atoms): 24 to 39 s each on 16 vCPUs (AMD EPYC).", "searches for saddles and their ends with a learned potential, and not DFT (58 atoms): 18 s on one shared H100.", "rev-vdW-DF2 force constants of an adsorbate by finite differences in our DFT code, 2 runs (58 atoms): 368 to 604 s each on 16 vCPUs (AMD EPYC, Intel Xeon)."]}